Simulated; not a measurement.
{"formula": "Sr2Pd6Si", "space_group": "R-3m", "property": "relaxed structure and formation energy", "method": {"name": "r²SCAN", "program": "dft", "known_error": "On alloys and other crystals with few anions or none in our tests, it missed measured formation enthalpies by 0.05 eV per atom and volumes by 1.5% on average. Its competing phases and elements may have used one too. Put on one zero, their energies agreed within 0.13 meV per atom in nine of ten, but about one magnetic run in fifty ended in another state."}, "notes": ["A learned potential took the relaxation's first steps, and DFT finished it. No distortion of lower symmetry was looked for, except any that an order of spins or orbitals brings, so the crystal may be unstable against one.", "The hull is built from a list of measured and predicted phases of these elements, in the same method. Most of those were relaxed by a learned potential and then loosely by DFT, which in a few left the potential's cell as it was.", "In our tests the cohesive energies of 22 transition metals missed by 0.4 eV per atom on average, and a compound carries its elements' errors in proportion.", "The states at the Fermi level are averaged over about 0.1 eV.", "Our list of phases has no other structure of this formula, so none was compared."], "values": {"formation_energy_eV_per_atom": -0.707, "energy_above_hull_meV_per_atom": 0, "cohesive_energy_eV_per_atom": 4.36, "band_gap_eV": 0.0, "states_at_fermi_level_per_eV_per_atom": 0.23, "unenhanced_sommerfeld_coefficient_mJ_per_K2_per_mol_of_atoms": 0.54, "density_g_per_cm3": 8.37, "volume_Å3_per_atom": 18.56, "magnetic_order": "none", "dimensions_of_bonding": 3, "is_polar": false, "nearest_neighbours_Å": {"Pd–Si": 2.39, "Sr–Pd": 3.01}, "neighbours": {"Sr": "12 Pd (6 at 3.01, 3 at 3.22 and 3 at 3.28 Å)", "Pd": "1 Si at 2.39 Å, 6 Pd (2 at 2.78, 2 at 2.91 and 2 at 2.99 Å) and 4 Sr (2 at 3.01, 1 at 3.22 and 1 at 3.28 Å)", "Si": "6 Pd at 2.39 Å [octahedron, angles 77 to 103°]"}, "shortest_distances_of_other_pairs_Å": {"Sr–Si": 3.58}, "lowest_mixture_of_other_formulas": [{"formula": "SrPd2", "space_group": "Fd-3m", "share_of_atoms": 0.458, "formation_energy_eV_per_atom": -0.661, "structure_is_from": "the Materials Project"}, {"formula": "Sr3Pd20Si6", "space_group": "Fm-3m", "share_of_atoms": 0.403, "formation_energy_eV_per_atom": -0.704, "structure_is_from": "Alexandria"}, {"formula": "SrPd3Si", "space_group": "P4mm", "share_of_atoms": 0.139, "formation_energy_eV_per_atom": -0.775, "structure_is_by_analogy": true}], "energy_above_that_mixture_meV_per_atom": -13}, "structure": {"cell": {"a": 5.903, "c": 16.602}, "sites": [["Sr", "6c", 0, 0, 0.2677], ["Pd", "18h", 0.1646, 0.8354, 0.5668], ["Si", "3a", 0, 0, 0]], "relaxed_in": "r²SCAN", "before_relaxation": {"source": "a guess, made by putting other elements into another crystal's structure, and relaxing or resizing it with learned potentials", "space_group": "R-3m", "cell": {"a": 5.967, "c": 16.307}, "sites": [["Sr", "6c", 0, 0, 0.2658], ["Pd", "18h", 0.1625, 0.8375, 0.5683], ["Si", "3a", 0, 0, 0]]}}, "notes_on_the_results": {"notes": ["The formation energy is relative to fcc Sr (ferromagnetic in r²SCAN, unlike the real metal; the moments lower it by about 8 meV per atom), fcc Pd (ferromagnetic in r²SCAN, unlike the real metal; the moments lower it by about 10 meV per atom) and diamond Si.", "The relaxed crystal is itself among the listed phases, one built by analogy with a form of Ca₂Pd₆Si.", "No lower state came from starting with parallel spins.", "Its electrons could fill whole bands, but these overlap the next by at least 1.44 eV."]}, "run_times": {"relaxation_and_ground_state": ["The learned potential PET-MAD, first guess at the structure, which DFT may not use (9 atoms): 18 s on 4 vCPUs (Intel Xeon).", "r²SCAN single point, 5 runs (9 atoms): from 10 s (4×4×4 k-mesh, spin-polarised) to 18 s (675 k-points) on 4 vCPUs (AMD EPYC), summing to 67 s.", "r²SCAN relaxation (9 atoms, 245 k-points, 5 steps): 9 s on 16 vCPUs (AMD EPYC).", "r²SCAN single point with band energies (9 atoms, 320 k-points, bands at 162 k-points): 11 s on 16 vCPUs (AMD EPYC).", "Together these used 11 vCPU-minutes."]}}